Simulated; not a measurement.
{"formula": "Cu2ZrSi", "space_group": "Cmcm", "property": "orbital make-up of the electronic states", "method": {"name": "r²SCAN, with Löwdin's projections of the states", "program": "our DFT code", "known_error": "In our tests on 61 crystals, our DFT code and VASP agreed within 0.05 eV on a centre and 1 point on a share nine times in ten, but another choice of orbitals often changes a share by 10 to 60% of itself, and typically moves a centre by 0.1 eV, or by 0.3 for an early metal's d and 0.7 for a metal's p."}, "notes": ["Our DFT code projects the states on free atoms' orbitals, made orthogonal by Löwdin's method, and our own script averages over energy, so counts and shares are approximate.", "A shell's centre is the mean energy of the middle 80% of its filled states, over all its element's atoms, and its marks are the means around their 10% and 90% points. Its count includes its share of the bonds, so a formally empty shell has one too.", "Energies are from the Fermi level, and states are counted down to −12 eV, or −17 for Zr 4d and Si 3p. A shell may have gaps between its marks, so its centre is a mean and needn't be a level. Weight in a distant band can pull a mark far out, and the centre too.", "Densities of states are of both spins, and are converged to about 5%, except beside narrow peaks and in dips. Those at the Fermi level are averaged over about 0.1 eV, so beside a steep edge they take in its tail.", "The rest of the states lies in shells that aren't named, such as most elements' outer s, or in no orbital, as between the atoms. Most metals' empty p shells aren't projected on, so their neighbours' counts and shares take in part of that weight."], "structure": {"cell": {"a": 3.938, "b": 9.434, "c": 6.249}, "sites": [["Cu", "8f", 0, 0.129, 0.0544], ["Zr", "4c", 0, 0.4166, 0.25], ["Si", "4c", 0, 0.7044, 0.25]], "relaxed_in": "r²SCAN", "starting_structure": "a calculated one from the Alexandria database"}, "values": {"filled_shells": {"Cu 3d": {"electrons_per_atom": 9.7, "centre_eV": -3.81, "lower_mark_eV": -4.9, "upper_mark_eV": -2.5}, "Zr 4d": {"electrons_per_atom": 3.2, "centre_eV": -2.67, "lower_mark_eV": -6.4, "upper_mark_eV": -0.5}, "Si 3p": {"electrons_per_atom": 3.4, "centre_eV": -3.82, "lower_mark_eV": -6.5, "upper_mark_eV": -1.1}}, "states_at_the_fermi_level_per_eV_per_atom": 0.33, "mean_states_per_eV_per_atom_in_ranges_from_the_fermi_level": {"−1.5 to 0 eV": 0.45, "−0.3 to 0 eV": 0.28, "0 to 0.3 eV": 0.32, "0 to 1.5 eV": 0.49}, "shares_at_the_fermi_level_percent": {"Zr 4d": 62, "Cu 3d": 13, "Si 3p": 9, "the rest": 16}, "states_at_the_fermi_level_per_eV_per_atom_of_its_element": {"Cu 3d": 0.086, "Zr 4d": 0.83, "Si 3p": 0.12}}, "ground_state": {"method": "r²SCAN", "program": "our DFT code", "energy_above_hull_meV_per_atom": 81, "magnetic_order": "none"}, "notes_on_the_results": {"notes": ["Within 1.5 eV of the Fermi level the density of states, per eV and atom and averaged over about 0.1 eV, is highest (0.85) at the upper end of that range. Within 1.5 eV of the Fermi level it is lowest (0.22) at −0.30 eV."]}, "run_times": {"this_property": ["Our DFT code, r²SCAN single point with density of states (8 atoms, 600 k-points, 3,564-point k-mesh for the density of states): 21 s on 16 vCPUs (Intel Xeon)."]}}